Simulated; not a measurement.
{"material": "MoSi₂ on AlGaAs₂(110)", "family": "semiconductors under one contact", "design": {"semiconductor": "AlGaAs2", "face": "(110)", "contact": "MoSi2"}, "name": "MoSi₂ on AlGaAs₂(110)", "semiconductor": "AlGaAs2", "semiconductor_face": "(110)", "contact": "MoSi2", "contact_structure": "MoSi₂ type", "contact_space_group": "I4/mmm", "spin": "none, so any magnetic order is left out", "terminating_element": null, "segregated_element": null, "method": "Periodic cells of alternating semiconductor and contact, each with two interfaces and its own orientation of the contact, which takes the strain. The learned potential PET-MAD chose each cell's endings and arrangement. Our DFT code then relaxed all but the semiconductor's middle in r²SCAN (PAW, 480 eV). A barrier joins r²SCAN's Fermi level to the bulk's HSE06 band edges through the electrostatic potential in that middle, with spin–orbit coupling in the valence edge. It and the interface energy are means of the cell's two interfaces. The interface energy is against the bulk semiconductor and the strained contact, whose strain energy is the learned potential's, at the chemical potentials given, which are in the middle of any range that is left free, and against the pure element for any added atoms. That with no reservoir has each cell at the potentials that favour it least, of those that the two crystals allow with the difference between the two mixed elements held as given. A relaxation has settled once its forces are under 0.12 eV/Å and the next step promises under 0.03 eV, or once they are under 0.35 eV/Å and two steps have gained under 0.03 eV.", "check_against_measurements": {"summary": "The calculated electron barriers were compared with 84 published values, for cleanly laid metals and a few silicides on 16 semiconductors, and their difference between two semiconductors under one contact was 0.42 eV off (root mean square), or 0.38 eV without two partly finished cases. Diamond, SiC, GaN and ZnO were then set aside, as their barriers had been 0.6 to 1.2 eV off in separate checks of changing the contact, and on the other eleven it was 0.30 eV off, against 0.58 eV for predicting none, with barriers that were 0.16 eV too low on average, and nearly 0.4 eV on ZnS, ZnTe and CdTe. The difference between two contacts on one III–V crystal was worse than predicting none, and so was that between two nitrides or other such compounds on Si or Ge. On Ge, counting a later comparison, six of the seven contacts that were calculated under 0.35 eV measure 0.49 to 0.60. The ordered alloys, InAs, GaSb, AlSb, AlP, BP, BAs, BeTe, CdSe, the polar faces of CdS, compound contacts on any of these but Si and Ge, hole barriers, interface energies and the effect of changing the face are unchecked.", "properties": {"electron barrier": {"bar": "missed, with an error in a change of 0.42 eV, against a bar of 0.40 and 1.50 for predicting no change, once two partly finished cases are counted", "least_change_taken_as_resolved": "0.45 eV"}}, "failed": {"a barrier's change between two contacts on one III–V crystal": "an error in a change of 0.22 eV, against a bar of 0.40 and 0.17 for predicting no change", "a barrier's change between two nitrides or other such compounds on Si or Ge": "an error in a change of 0.36 eV, against a bar of 0.40 and 0.26 for predicting no change"}}, "notes": ["arsenic's chemical potential is against its layers as r²SCAN relaxed them, which lie much further apart than in grey arsenic", "every interface is clean and at 0 K; the search lets the outer 3 to 4 Å of each crystal mix, which for a reactive metal can take up most or all of the contact, as that may be only 11 Å thick", "the search is short and can miss the lowest arrangement, and the barriers have no image lowering or band bending", "the k-mesh is shifted to leave out the zone's centre, so states at a band's very edge aren't sampled; a negative barrier means that the Fermi level lies in the band, and its size is rough", "VASP supplied the band edges' small steps from the k-mesh to the true extrema, and the spin–orbit shift", "the two mixed elements' chemical potentials differ as the energies of formation of AlAs and GaAs do, or as nearly as the contact allows", "AlGaAs₂ is an ordered crystal, which stands for the alloy with equal parts", "a parent compound's calculated gap is 0.2 to 0.4 eV too narrow, so this crystal's is probably narrower than the real alloy's"], "electron_barrier_eV": 0.87, "hole_barrier_eV": 0.87, "hse06_band_gap_eV": 1.74, "interface_energy_J_per_m2": 1.86, "interface_energy_with_no_reservoir_J_per_m2": 2.12, "values_are": "means over the cells", "cells_without_a_result": 0, "barrier_standard_error_eV": 0.07, "barrier_standard_error_is": "from the 0.14 eV by which such a contact's cells usually scatter", "chemical_potentials_against_the_elements_eV": {"Al": -0.79, "Ga": -0.45, "As": -0.45, "Mo": -0.71, "Si": -0.35}, "cells": [{"contact_face": "(001)", "contact_strains_percent": [2.3, -3.6], "area_angstrom2": 91.0, "formula": "Al28As61Ga32Mo36Si55", "electron_barrier_eV": 0.76, "hole_barrier_eV": 0.98, "interface_energy_J_per_m2": 1.85, "k_mesh": [4, 4, 1], "largest_force_eV_per_angstrom": 0.115, "relaxation_settled": true, "thickest_mixed_layer_angstrom": 0.0, "contact_atoms": 91, "contact_atoms_over_3.6_angstrom_from_the_semiconductors": 55, "structure_from_the_learned_potential": {"lattice_angstrom": [[8.029, 5.667, 0.0], [-8.029, 5.667, 0.0], [0.011, 2.882, 43.442]], "species": ["Si", "Si", "Si", "Si", "Si", "Si", "Si", "Si", "Si", "Si", "Si", "Si", "Si", "Si", "Si", "Si", "Si", "Si", "Mo", "Mo", "Mo", "Mo", "Mo", "Mo", "Mo", "Mo", "Mo", "As", "As", "As", "Ga", "Ga", "Ga", "As", "Ga", "As", "Al", "Al", "Al", "Al", "As", "As", "As", "As", "As", "As", "Ga", "As", "As", "Ga", "Ga", "Ga", "Al", "Al", "Al", "Al", "As", "As", "As", "As", "Ga", "As", "Ga", "As", "Ga", "As", "Ga", "As", "Al", "Al", "Al", "Al", "As", "As", "As", "As", "Ga", "As", "Ga", "As", "Ga", "As", "Ga", "As", "Al", "Al", "Al", "Al", "As", "As", "As", "As", "Ga", "As", "Ga", "As", "Ga", "As", "Ga", "As", "Al", "Al", "Al", "Al", "As", "As", "As", "As", "Ga", "As", "Ga", "As", "Ga", "As", "Ga", "As", "As", "As", "As", "As", "Al", "Al", "Al", "Al", "Ga", "Ga", "Ga", "As", "As", "Ga", "As", "As", "As", "As", "As", "Al", "Al", "Al", "As", "Al", "As", "As", "Ga", "Ga", "Ga", "As", "Ga", "As", "Si", "Mo", "Mo", "Mo", "Mo", "Mo", "Mo", "Mo", "Mo", "Mo", "Si", "Si", "Si", "Si", "Si", "Si", "Si", "Si", "Si", "Si", "Si", "Si", "Si", "Si", "Si", "Si", "Si", "Si", "Mo", "Mo", "Mo", "Mo", "Mo", "Mo", "Mo", "Mo", "Mo", "Si", "Si", "Si", "Si", "Si", "Si", "Si", "Si", "Si", "Si", "Si", "Si", "Si", "Si", "Si", "Si", "Si", "Si", "Mo", "Mo", "Mo", "Mo", "Mo", "Mo", "Mo", "Mo", "Mo"], "cartesian_positions_angstrom": [[0.531, 2.833, -18.476], [2.316, 5.346, -18.473], [4.103, 7.865, -18.473], [1.436, 9.763, -18.474], [-3.024, 9.131, -18.471], [6.776, 5.976, -18.472], [-4.816, 6.6, -18.471], [-2.138, 4.729, -18.468], [-0.355, 7.242, -18.468], [2.765, 3.147, -17.19], [-1.712, 2.534, -17.184], [1.878, 7.55, -17.18], [-7.051, 6.292, -17.164], [-2.577, 6.929, -17.153], [-4.353, 4.397, -17.126], [-0.795, 9.444, -17.122], [4.537, 5.665, -17.123], [0.088, 5.047, -17.121], [1.457, 9.748, -15.939], [6.782, 6.04, -15.926], [0.522, 2.793, -15.924], [-3.056, 9.076, -15.922], [-2.134, 4.734, -15.914], [2.306, 5.351, -15.913], [-4.818, 6.645, -15.904], [4.099, 7.844, -15.904], [-0.332, 7.252, -15.894], [2.685, 3.141, -14.489], [-1.762, 2.508, -14.425], [-7.036, 6.235, -14.424], [-4.354, 4.448, -14.426], [-0.778, 9.573, -14.42], [0.082, 5.043, -14.406], [1.893, 7.543, -14.367], [4.549, 5.56, -14.374], [-2.486, 7.001, -14.304], [2.169, 3.15, -12.008], [-2.154, 8.318, -11.987], [1.97, 8.37, -11.981], [-1.944, 2.968, -11.981], [0.061, 4.372, -11.993], [-0.11, 9.632, -11.987], [4.216, 4.479, -11.982], [-4.088, 4.138, -11.974], [-6.023, 7.109, -10.192], [6.08, 7.139, -10.049], [-0.017, 11.32, -10.141], [-2.076, 6.996, -9.973], [2.032, 7.042, -9.965], [-4.085, 5.628, -10.022], [0.006, 5.696, -9.962], [4.097, 5.72, -9.928], [2.006, 2.792, -8.079], [-2.002, 8.501, -8.027], [-1.99, 2.851, -8.016], [1.989, 8.508, -8.011], [-0.001, 9.936, -8.076], [-4.034, 4.224, -8.018], [0.018, 4.228, -8.01], [4.017, 4.22, -8.009], [-4.015, 5.667, -6.022], [2.007, 7.089, -6.022], [8.029, 5.667, -6.022], [-2.007, 7.089, -6.022], [0.0, 5.667, -6.022], [-2.007, 1.422, -6.022], [4.015, 5.667, -6.022], [2.007, 1.422, -6.022], [2.007, 8.5, -4.015], [-2.007, 8.5, -4.015], [-2.007, 2.833, -4.015], [2.007, 2.833, -4.015], [-4.015, 4.245, -4.015], [0.0, 9.911, -4.015], [0.0, 4.245, -4.015], [4.015, 4.245, -4.015], [-4.015, 5.667, -2.007], [2.007, 7.089, -2.007], [8.029, 5.667, -2.007], [-2.007, 7.089, -2.007], [0.0, 5.667, -2.007], [-2.007, 1.422, -2.007], [4.015, 5.667, -2.007], [2.007, 1.422, -2.007], [2.007, 8.5, 0.0], [-2.007, 8.5, 0.0], [-2.007, 2.833, 0.0], [2.007, 2.833, 0.0], [-4.015, 4.245, 0.0], [0.0, 9.911, 0.0], [0.0, 4.245, 0.0], [4.015, 4.245, 0.0], [-4.015, 5.667, 2.007], [2.007, 7.089, 2.007], [8.029, 5.667, 2.007], [-2.007, 7.089, 2.007], [0.0, 5.667, 2.007], [-2.007, 1.422, 2.007], [4.015, 5.667, 2.007], [2.007, 1.422, 2.007], [2.007, 8.5, 4.015], [-2.007, 8.5, 4.015], [-2.007, 2.833, 4.015], [2.007, 2.833, 4.015], [-4.015, 4.245, 4.015], [0.0, 9.911, 4.015], [0.0, 4.245, 4.015], [4.015, 4.245, 4.015], [-4.015, 5.667, 6.022], [2.007, 7.089, 6.022], [8.029, 5.667, 6.022], [-2.007, 7.089, 6.022], [0.0, 5.667, 6.022], [-2.007, 1.422, 6.022], [4.015, 5.667, 6.022], [2.007, 1.422, 6.022], [-4.0, 4.226, 8.008], [-0.02, 9.894, 8.018], [-0.002, 4.22, 8.009], [4.012, 4.273, 8.074], [-2.027, 8.513, 8.006], [2.011, 2.837, 8.026], [2.02, 8.514, 8.018], [-2.011, 2.79, 8.086], [-4.013, 5.696, 9.957], [-0.082, 11.308, 10.016], [0.07, 5.71, 9.937], [-1.986, 7.043, 9.956], [-6.095, 6.999, 9.97], [4.004, 5.666, 10.136], [2.056, 7.134, 10.053], [6.017, 7.123, 10.208], [3.898, 3.966, 11.966], [-0.072, 9.813, 11.962], [-3.94, 4.368, 11.977], [-2.046, 8.383, 11.96], [2.076, 8.656, 11.964], [1.846, 2.666, 11.977], [0.162, 4.464, 11.994], [-1.865, 3.074, 12.132], [1.513, 1.379, 14.288], [5.047, 6.323, 14.38], [0.518, 5.543, 14.334], [-3.895, 5.071, 14.362], [3.256, 3.956, 14.389], [-2.114, 7.584, 14.352], [-0.32, 10.154, 14.396], [2.263, 8.214, 14.411], [-1.295, 3.204, 14.573], [-4.336, 7.296, 15.867], [-0.783, 1.014, 15.88], [0.098, 7.885, 15.875], [2.777, 6.082, 15.896], [-6.132, 4.78, 15.887], [-3.492, 2.839, 15.903], [5.485, 4.131, 15.91], [-1.698, 5.411, 15.897], [0.987, 3.456, 15.91], [-0.325, 10.11, 17.097], [3.239, 3.823, 17.098], [0.539, 5.71, 17.096], [-3.915, 5.096, 17.096], [5.002, 6.337, 17.135], [1.453, 1.308, 17.133], [2.318, 8.245, 17.159], [-2.128, 7.603, 17.157], [-1.236, 3.194, 17.138], [2.773, 6.022, 18.445], [0.1, 7.912, 18.445], [5.463, 4.145, 18.446], [-6.14, 4.775, 18.441], [-4.358, 7.289, 18.443], [-0.79, 0.982, 18.446], [-3.469, 2.881, 18.452], [-1.685, 5.392, 18.45], [1.001, 3.513, 18.45], [0.546, 5.712, 19.761], [2.33, 8.231, 19.769], [-3.914, 5.084, 19.759], [3.228, 3.823, 19.76], [5.008, 6.343, 19.769], [-1.238, 3.19, 19.765], [-2.128, 7.602, 19.77], [-0.34, 10.12, 19.757], [1.441, 1.306, 19.766], [0.102, 7.917, 21.046], [-6.143, 4.769, 21.043], [-4.358, 7.287, 21.045], [2.778, 6.026, 21.042], [-3.467, 2.88, 21.048], [-1.683, 5.397, 21.043], [5.457, 4.14, 21.044], [-0.789, 0.99, 21.047], [0.995, 3.509, 21.044], [0.547, 5.714, 22.368], [2.332, 8.23, 22.372], [-3.913, 5.084, 22.369], [3.226, 3.823, 22.369], [5.01, 6.343, 22.372], [-1.237, 3.193, 22.373], [-2.128, 7.603, 22.373], [-0.344, 10.121, 22.371], [1.442, 1.307, 22.372], [0.993, 3.51, 23.647], [2.777, 6.024, 23.648], [-3.47, 2.878, 23.657], [-4.356, 7.287, 23.658], [5.455, 4.14, 23.652], [-0.788, 0.99, 23.657], [-1.686, 5.399, 23.646], [0.1, 7.918, 23.659], [-6.144, 4.768, 23.645]]}, "structure_relaxed_in_r2scan": {"lattice_angstrom": [[8.029, 5.667, 0.0], [-8.029, 5.667, 0.0], [0.012, 2.886, 43.466]], "species": ["Si", "Si", "Si", "Si", "Si", "Si", "Si", "Si", "Si", "Si", "Si", "Si", "Si", "Si", "Si", "Si", "Si", "Si", "Mo", "Mo", "Mo", "Mo", "Mo", "Mo", "Mo", "Mo", "Mo", "As", "As", "As", "Ga", "Ga", "Ga", "As", "Ga", "As", "Al", "Al", "Al", "Al", "As", "As", "As", "As", "As", "As", "Ga", "As", "As", "Ga", "Ga", "Ga", "Al", "Al", "Al", "Al", "As", "As", "As", "As", "Ga", "As", "Ga", "As", "Ga", "As", "Ga", "As", "Al", "Al", "Al", "Al", "As", "As", "As", "As", "Ga", "As", "Ga", "As", "Ga", "As", "Ga", "As", "Al", "Al", "Al", "Al", "As", "As", "As", "As", "Ga", "As", "Ga", "As", "Ga", "As", "Ga", "As", "Al", "Al", "Al", "Al", "As", "As", "As", "As", "Ga", "As", "Ga", "As", "Ga", "As", "Ga", "As", "As", "As", "As", "As", "Al", "Al", "Al", "Al", "Ga", "Ga", "Ga", "As", "As", "Ga", "As", "As", "As", "As", "As", "Al", "Al", "Al", "As", "Al", "As", "As", "Ga", "Ga", "Ga", "As", "Ga", "As", "Si", "Mo", "Mo", "Mo", "Mo", "Mo", "Mo", "Mo", "Mo", "Mo", "Si", "Si", "Si", "Si", "Si", "Si", "Si", "Si", "Si", "Si", "Si", "Si", "Si", "Si", "Si", "Si", "Si", "Si", "Mo", "Mo", "Mo", "Mo", "Mo", "Mo", "Mo", "Mo", "Mo", "Si", "Si", "Si", "Si", "Si", "Si", "Si", "Si", "Si", "Si", "Si", "Si", "Si", "Si", "Si", "Si", "Si", "Si", "Mo", "Mo", "Mo", "Mo", "Mo", "Mo", "Mo", "Mo", "Mo"], "cartesian_positions_angstrom": [[0.528, 2.814, -18.474], [2.323, 5.336, -18.471], [4.102, 7.852, -18.47], [1.428, 9.756, -18.47], [-3.032, 9.112, -18.465], [6.782, 5.976, -18.468], [-4.821, 6.598, -18.469], [-2.137, 4.718, -18.468], [-0.356, 7.233, -18.47], [2.748, 3.154, -17.177], [-1.734, 2.544, -17.174], [1.878, 7.532, -17.176], [-7.035, 6.266, -17.133], [-2.568, 6.903, -17.145], [-4.355, 4.372, -17.124], [-0.82, 9.437, -17.117], [4.56, 5.647, -17.108], [0.099, 5.048, -17.117], [1.442, 9.718, -15.924], [6.783, 6.071, -15.91], [0.521, 2.767, -15.921], [-3.062, 9.024, -15.903], [-2.125, 4.726, -15.914], [2.322, 5.362, -15.887], [-4.829, 6.655, -15.894], [4.08, 7.816, -15.885], [-0.324, 7.258, -15.868], [2.641, 3.135, -14.478], [-1.812, 2.477, -14.402], [-6.978, 6.216, -14.36], [-4.351, 4.467, -14.434], [-0.808, 9.62, -14.398], [0.104, 5.064, -14.385], [1.886, 7.516, -14.348], [4.599, 5.515, -14.288], [-2.386, 7.047, -14.224], [2.162, 3.14, -12.03], [-2.151, 8.329, -11.986], [1.956, 8.37, -11.995], [-1.964, 2.972, -11.989], [0.048, 4.381, -12.015], [-0.113, 9.658, -11.992], [4.213, 4.494, -11.97], [-4.106, 4.159, -12.007], [-6.022, 7.126, -10.181], [6.079, 7.153, -10.04], [-0.016, 11.333, -10.144], [-2.074, 7.0, -9.967], [2.027, 7.055, -9.961], [-4.086, 5.641, -10.034], [0.003, 5.71, -9.974], [4.093, 5.747, -9.926], [2.008, 2.803, -8.077], [-2.003, 8.506, -8.028], [-1.989, 2.86, -8.016], [1.989, 8.519, -8.009], [-0.002, 9.947, -8.071], [-4.032, 4.235, -8.022], [0.019, 4.241, -8.014], [4.018, 4.233, -8.009], [-4.015, 5.667, -6.022], [2.007, 7.089, -6.022], [8.029, 5.667, -6.022], [-2.007, 7.089, -6.022], [0.0, 5.667, -6.022], [-2.007, 1.422, -6.022], [4.015, 5.667, -6.022], [2.007, 1.422, -6.022], [2.007, 8.5, -4.015], [-2.007, 8.5, -4.015], [-2.007, 2.833, -4.015], [2.007, 2.833, -4.015], [-4.015, 4.245, -4.015], [0.0, 9.911, -4.015], [0.0, 4.245, -4.015], [4.015, 4.245, -4.015], [-4.015, 5.667, -2.007], [2.007, 7.089, -2.007], [8.029, 5.667, -2.007], [-2.007, 7.089, -2.007], [0.0, 5.667, -2.007], [-2.007, 1.422, -2.007], [4.015, 5.667, -2.007], [2.007, 1.422, -2.007], [2.007, 8.5, 0.0], [-2.007, 8.5, 0.0], [-2.007, 2.833, 0.0], [2.007, 2.833, 0.0], [-4.015, 4.245, 0.0], [0.0, 9.911, 0.0], [0.0, 4.245, 0.0], [4.015, 4.245, 0.0], [-4.015, 5.667, 2.007], [2.007, 7.089, 2.007], [8.029, 5.667, 2.007], [-2.007, 7.089, 2.007], [0.0, 5.667, 2.007], [-2.007, 1.422, 2.007], [4.015, 5.667, 2.007], [2.007, 1.422, 2.007], [2.007, 8.5, 4.015], [-2.007, 8.5, 4.015], [-2.007, 2.833, 4.015], [2.007, 2.833, 4.015], [-4.015, 4.245, 4.015], [0.0, 9.911, 4.015], [0.0, 4.245, 4.015], [4.015, 4.245, 4.015], [-4.015, 5.667, 6.022], [2.007, 7.089, 6.022], [8.029, 5.667, 6.022], [-2.007, 7.089, 6.022], [0.0, 5.667, 6.022], [-2.007, 1.422, 6.022], [4.015, 5.667, 6.022], [2.007, 1.422, 6.022], [-4.002, 4.236, 8.006], [-0.02, 9.9, 8.018], [-0.002, 4.231, 8.007], [4.008, 4.281, 8.07], [-2.029, 8.521, 8.006], [2.008, 2.841, 8.027], [2.019, 8.52, 8.021], [-2.011, 2.8, 8.084], [-4.013, 5.704, 9.962], [-0.085, 11.316, 10.021], [0.063, 5.729, 9.936], [-1.993, 7.051, 9.949], [-6.093, 6.996, 9.959], [3.997, 5.672, 10.137], [2.051, 7.143, 10.047], [6.012, 7.129, 10.192], [3.881, 3.983, 11.974], [-0.095, 9.826, 11.985], [-3.956, 4.379, 11.988], [-2.069, 8.379, 11.97], [2.058, 8.658, 11.974], [1.833, 2.659, 11.971], [0.139, 4.458, 11.97], [-1.891, 3.036, 12.158], [1.585, 1.417, 14.228], [5.102, 6.346, 14.334], [0.535, 5.492, 14.262], [-3.867, 5.107, 14.342], [3.248, 3.998, 14.38], [-2.133, 7.565, 14.331], [-0.316, 10.146, 14.401], [2.204, 8.188, 14.396], [-1.328, 3.195, 14.582], [-4.338, 7.308, 15.843], [-0.775, 1.018, 15.866], [0.074, 7.855, 15.857], [2.773, 6.105, 15.871], [-6.121, 4.784, 15.875], [-3.503, 2.828, 15.894], [5.482, 4.111, 15.894], [-1.691, 5.432, 15.875], [0.991, 3.419, 15.895], [-0.32, 10.089, 17.091], [3.225, 3.822, 17.094], [0.553, 5.692, 17.087], [-3.907, 5.106, 17.09], [5.016, 6.32, 17.101], [1.469, 1.289, 17.129], [2.293, 8.25, 17.144], [-2.136, 7.596, 17.15], [-1.249, 3.202, 17.122], [2.78, 6.028, 18.439], [0.098, 7.901, 18.44], [5.46, 4.145, 18.44], [-6.138, 4.766, 18.439], [-4.358, 7.284, 18.446], [-0.794, 0.982, 18.438], [-3.473, 2.868, 18.439], [-1.681, 5.388, 18.443], [0.994, 3.498, 18.442], [0.543, 5.706, 19.746], [2.33, 8.225, 19.766], [-3.915, 5.08, 19.742], [3.231, 3.817, 19.742], [5.006, 6.339, 19.764], [-1.236, 3.185, 19.756], [-2.127, 7.597, 19.771], [-0.34, 10.113, 19.739], [1.442, 1.3, 19.763], [0.103, 7.91, 21.044], [-6.143, 4.763, 21.046], [-4.359, 7.282, 21.046], [2.777, 6.021, 21.043], [-3.469, 2.874, 21.044], [-1.683, 5.392, 21.046], [5.455, 4.135, 21.047], [-0.789, 0.984, 21.044], [0.994, 3.504, 21.044], [0.547, 5.708, 22.39], [2.333, 8.226, 22.391], [-3.912, 5.077, 22.392], [3.224, 3.819, 22.392], [5.007, 6.339, 22.392], [-1.239, 3.188, 22.392], [-2.129, 7.598, 22.392], [-0.345, 10.115, 22.393], [1.44, 1.3, 22.39], [0.988, 3.505, 23.671], [2.781, 6.02, 23.672], [-3.474, 2.873, 23.692], [-4.357, 7.28, 23.697], [5.455, 4.136, 23.676], [-0.787, 0.984, 23.694], [-1.684, 5.392, 23.667], [0.101, 7.914, 23.697], [-6.143, 4.763, 23.665]]}}, {"contact_face": "(110)", "contact_strains_percent": [2.5, 0.3], "area_angstrom2": 91.0, "formula": "Al28As60Ga32Mo30Si60", "electron_barrier_eV": 1.02, "hole_barrier_eV": 0.72, "interface_energy_J_per_m2": 1.89, "k_mesh": [4, 2, 1], "largest_force_eV_per_angstrom": 0.112, "relaxation_settled": true, "thickest_mixed_layer_angstrom": 0.0, "contact_atoms": 90, "contact_atoms_over_3.6_angstrom_from_the_semiconductors": 60, "structure_from_the_learned_potential": {"lattice_angstrom": [[-8.029, 0.0, 0.0], [-4.015, -11.333, 0.0], [-2.028, -3.423, 44.007]], "species": ["Si", "Si", "Si", "Si", "Si", "Si", "Si", "Mo", "Si", "Si", "Si", "Mo", "Mo", "Mo", "Mo", "Si", "Si", "Mo", "Mo", "Mo", "Mo", "Si", "Si", "Si", "Si", "Si", "Si", "Si", "Mo", "Si", "As", "Ga", "Ga", "Ga", "As", "Ga", "As", "As", "Al", "As", "Al", "Al", "As", "As", "Al", "As", "As", "As", "As", "Ga", "As", "Ga", "Ga", "Ga", "Al", "Al", "Al", "Al", "As", "As", "As", "As", "Ga", "As", "Ga", "As", "Ga", "As", "Ga", "As", "Al", "Al", "Al", "Al", "As", "As", "As", "As", "Ga", "As", "Ga", "As", "Ga", "As", "Ga", "As", "Al", "Al", "Al", "Al", "As", "As", "As", "As", "Ga", "As", "Ga", "As", "Ga", "As", "Ga", "As", "Al", "Al", "Al", "Al", "As", "As", "As", "As", "Ga", "As", "Ga", "As", "Ga", "As", "Ga", "As", "As", "As", "As", "As", "Al", "Al", "Al", "Al", "Ga", "Ga", "Ga", "As", "Ga", "As", "As", "As", "As", "Al", "As", "As", "Al", "Al", "As", "Al", "As", "As", "Ga", "As", "Ga", "Ga", "Ga", "As", "Si", "Mo", "Si", "Si", "Si", "Si", "Si", "Si", "Si", "Mo", "Mo", "Mo", "Mo", "Si", "Si", "Mo", "Mo", "Mo", "Mo", "Si", "Si", "Si", "Si", "Mo", "Si", "Si", "Si", "Si", "Si", "Si", "Si", "Si", "Si", "Si", "Si", "Mo", "Mo", "Mo", "Mo", "Mo", "Si", "Si", "Si", "Si", "Si", "Si", "Si", "Si", "Si", "Si", "Mo", "Mo", "Mo", "Mo", "Mo", "Si", "Si", "Si", "Si", "Si"], "cartesian_positions_angstrom": [[-4.54, -0.058, -18.635], [-1.853, -4.557, -18.628], [-8.553, -6.855, -18.625], [-4.527, -9.112, -18.618], [-1.833, -0.026, -18.619], [-8.55, -2.31, -18.614], [-5.854, -2.293, -18.608], [-3.187, -2.302, -18.66], [-5.854, -6.82, -18.606], [-9.862, -9.082, -18.607], [-4.548, -4.586, -18.598], [-7.209, -9.079, -18.638], [-3.178, -6.861, -18.628], [-7.211, -0.053, -18.626], [-7.209, -4.562, -18.601], [-7.825, -10.247, -16.484], [-7.88, -5.731, -16.456], [-5.187, -10.237, -16.449], [-9.29, -3.476, -16.446], [-5.147, -1.123, -16.449], [-5.176, -5.711, -16.416], [-2.565, -5.725, -16.426], [-3.875, -3.367, -16.411], [-10.566, -10.25, -16.417], [-2.52, -1.22, -16.392], [-3.872, -7.949, -16.355], [-6.526, -7.986, -16.34], [-7.85, -1.188, -16.309], [-9.22, -8.007, -16.291], [-6.572, -3.359, -16.225], [-6.338, -4.591, -14.156], [-11.821, -11.004, -14.086], [-3.954, -5.63, -14.051], [-4.224, -0.165, -14.042], [-6.098, -10.074, -13.993], [-8.466, -6.1, -13.989], [-1.945, -4.162, -13.981], [-9.769, -9.486, -13.968], [-6.002, -2.931, -12.173], [-7.909, -1.366, -12.236], [-6.012, -8.52, -12.094], [-1.926, -2.739, -12.048], [-4.043, -7.052, -12.05], [-4.032, -1.503, -12.003], [-10.067, -8.41, -11.842], [-8.016, -7.162, -11.859], [-6.002, -9.958, -10.086], [-6.031, -4.211, -10.067], [-1.983, -4.206, -10.056], [-8.014, -0.06, -10.093], [-10.058, -9.954, -9.98], [-4.021, -5.62, -10.047], [-4.024, -0.02, -10.03], [-8.014, -5.629, -9.972], [-6.009, -8.527, -8.056], [-6.022, -2.823, -8.03], [-2.007, -2.836, -8.024], [-10.044, -8.492, -8.01], [-4.019, -7.075, -8.052], [-8.034, -1.432, -8.046], [-4.01, -1.427, -8.019], [-8.018, -7.104, -8.014], [-8.029, -5.667, -6.022], [-10.037, -9.911, -6.022], [-4.015, -5.667, -6.022], [-6.022, -9.911, -6.022], [-4.015, 0.0, -6.022], [-6.022, -4.245, -6.022], [0.0, 0.0, -6.022], [-2.007, -4.245, -6.022], [-10.037, -8.5, -4.015], [-6.022, -8.5, -4.015], [-6.022, -2.833, -4.015], [-2.007, -2.833, -4.015], [-8.029, -7.089, -4.015], [-4.015, -7.089, -4.015], [-4.015, -1.422, -4.015], [-8.029, -1.422, -4.015], [-8.029, -5.667, -2.007], [-10.037, -9.911, -2.007], [-4.015, -5.667, -2.007], [-6.022, -9.911, -2.007], [-4.015, 0.0, -2.007], [-6.022, -4.245, -2.007], [0.0, 0.0, -2.007], [-2.007, -4.245, -2.007], [-10.037, -8.5, 0.0], [-6.022, -8.5, 0.0], [-6.022, -2.833, 0.0], [-2.007, -2.833, 0.0], [-8.029, -7.089, 0.0], [-4.015, -7.089, 0.0], [-4.015, -1.422, 0.0], [-8.029, -1.422, 0.0], [-8.029, -5.667, 2.007], [-10.037, -9.911, 2.007], [-4.015, -5.667, 2.007], [-6.022, -9.911, 2.007], [-4.015, 0.0, 2.007], [-6.022, -4.245, 2.007], [0.0, 0.0, 2.007], [-2.007, -4.245, 2.007], [-10.037, -8.5, 4.015], [-6.022, -8.5, 4.015], [-6.022, -2.833, 4.015], [-2.007, -2.833, 4.015], [-8.029, -7.089, 4.015], [-4.015, -7.089, 4.015], [-4.015, -1.422, 4.015], [-8.029, -1.422, 4.015], [-8.029, -5.667, 6.022], [-10.037, -9.911, 6.022], [-4.015, -5.667, 6.022], [-6.022, -9.911, 6.022], [-4.015, 0.0, 6.022], [-6.022, -4.245, 6.022], [0.0, 0.0, 6.022], [-2.007, -4.245, 6.022], [-8.022, -7.103, 8.016], [-4.015, -1.429, 8.02], [-8.038, -1.434, 8.045], [-4.024, -7.075, 8.052], [-10.048, -8.493, 8.01], [-2.012, -2.837, 8.022], [-6.026, -2.824, 8.03], [-6.014, -8.528, 8.055], [-8.022, -5.628, 9.975], [-4.033, -0.023, 10.033], [-4.031, -5.618, 10.046], [-10.066, -9.958, 9.977], [-8.02, -0.065, 10.093], [-1.992, -4.205, 10.055], [-6.04, -4.208, 10.071], [-6.01, -9.963, 10.082], [-8.026, -7.165, 11.86], [-10.078, -8.413, 11.837], [-4.045, -1.501, 12.015], [-4.052, -7.052, 12.045], [-1.94, -2.742, 12.048], [-6.019, -8.519, 12.082], [-7.924, -1.369, 12.236], [-6.014, -2.932, 12.179], [-9.793, -9.488, 13.962], [-1.957, -4.175, 13.976], [-8.475, -6.112, 13.99], [-6.119, -10.053, 13.998], [-4.242, -0.155, 14.046], [-3.97, -5.636, 14.048], [-11.848, -11.001, 14.08], [-6.352, -4.598, 14.154], [-6.586, -3.372, 16.228], [-9.237, -8.024, 16.288], [-7.869, -1.203, 16.304], [-6.538, -8.003, 16.327], [-3.888, -7.967, 16.358], [-2.533, -1.237, 16.393], [-10.582, -10.272, 16.413], [-3.89, -3.386, 16.413], [-2.581, -5.743, 16.423], [-5.192, -5.726, 16.409], [-5.161, -1.138, 16.446], [-9.304, -3.493, 16.442], [-5.2, -10.255, 16.446], [-7.9, -5.746, 16.453], [-7.845, -10.27, 16.486], [-7.226, -4.581, 18.595], [-7.228, -0.072, 18.625], [-3.195, -6.88, 18.626], [-7.228, -9.098, 18.633], [-4.566, -4.607, 18.595], [-9.879, -9.101, 18.604], [-5.872, -6.84, 18.602], [-5.87, -2.31, 18.604], [-3.205, -2.321, 18.657], [-8.568, -2.329, 18.61], [-4.544, -9.133, 18.616], [-1.85, -0.045, 18.615], [-8.572, -6.875, 18.622], [-1.87, -4.576, 18.624], [-4.559, -0.077, 18.633], [-3.869, -3.441, 20.874], [-7.88, -5.699, 20.864], [-7.877, -10.232, 20.874], [-3.867, -7.974, 20.878], [-7.88, -1.174, 20.875], [-5.219, -5.726, 20.869], [-9.231, -7.991, 20.876], [-5.219, -1.188, 20.878], [-5.219, -10.254, 20.88], [-9.231, -3.462, 20.879], [-2.548, -1.204, 20.88], [-6.568, -3.47, 20.867], [-6.563, -8.002, 20.881], [-2.551, -5.74, 20.875], [-10.578, -10.27, 20.875], [-5.872, -2.303, 23.128], [-1.86, -4.575, 23.128], [-9.887, -9.099, 23.138], [-5.878, -6.842, 23.128], [-1.859, -0.04, 23.125], [-7.228, -4.59, 23.124], [-3.211, -6.863, 23.123], [-7.226, -0.057, 23.131], [-7.226, -9.125, 23.135], [-3.212, -2.323, 23.126], [-4.555, -0.068, 23.126], [-8.573, -2.34, 23.132], [-8.575, -6.87, 23.135], [-4.558, -4.606, 23.123], [-4.56, -9.142, 23.129]]}, "structure_relaxed_in_r2scan": {"lattice_angstrom": [[-8.029, 0.0, 0.0], [-4.015, -11.333, 0.0], [-2.037, -3.414, 43.99]], "species": ["Si", "Si", "Si", "Si", "Si", "Si", "Si", "Mo", "Si", "Si", "Si", "Mo", "Mo", "Mo", "Mo", "Si", "Si", "Mo", "Mo", "Mo", "Mo", "Si", "Si", "Si", "Si", "Si", "Si", "Si", "Mo", "Si", "As", "Ga", "Ga", "Ga", "As", "Ga", "As", "As", "Al", "As", "Al", "Al", "As", "As", "Al", "As", "As", "As", "As", "Ga", "As", "Ga", "Ga", "Ga", "Al", "Al", "Al", "Al", "As", "As", "As", "As", "Ga", "As", "Ga", "As", "Ga", "As", "Ga", "As", "Al", "Al", "Al", "Al", "As", "As", "As", "As", "Ga", "As", "Ga", "As", "Ga", "As", "Ga", "As", "Al", "Al", "Al", "Al", "As", "As", "As", "As", "Ga", "As", "Ga", "As", "Ga", "As", "Ga", "As", "Al", "Al", "Al", "Al", "As", "As", "As", "As", "Ga", "As", "Ga", "As", "Ga", "As", "Ga", "As", "As", "As", "As", "As", "Al", "Al", "Al", "Al", "Ga", "Ga", "Ga", "As", "Ga", "As", "As", "As", "As", "Al", "As", "As", "Al", "Al", "As", "Al", "As", "As", "Ga", "As", "Ga", "Ga", "Ga", "As", "Si", "Mo", "Si", "Si", "Si", "Si", "Si", "Si", "Si", "Mo", "Mo", "Mo", "Mo", "Si", "Si", "Mo", "Mo", "Mo", "Mo", "Si", "Si", "Si", "Si", "Mo", "Si", "Si", "Si", "Si", "Si", "Si", "Si", "Si", "Si", "Si", "Si", "Mo", "Mo", "Mo", "Mo", "Mo", "Si", "Si", "Si", "Si", "Si", "Si", "Si", "Si", "Si", "Si", "Mo", "Mo", "Mo", "Mo", "Mo", "Si", "Si", "Si", "Si", "Si"], "cartesian_positions_angstrom": [[-4.516, -0.065, -18.628], [-1.841, -4.555, -18.616], [-8.536, -6.867, -18.596], [-4.51, -9.123, -18.609], [-1.81, -0.03, -18.61], [-8.534, -2.314, -18.6], [-5.826, -2.307, -18.609], [-3.173, -2.305, -18.669], [-5.828, -6.83, -18.59], [-9.84, -9.087, -18.59], [-4.53, -4.593, -18.59], [-7.189, -9.087, -18.624], [-3.152, -6.866, -18.629], [-7.178, -0.059, -18.614], [-7.182, -4.556, -18.595], [-7.802, -10.261, -16.459], [-7.893, -5.724, -16.433], [-5.158, -10.25, -16.459], [-9.278, -3.47, -16.465], [-5.112, -1.132, -16.456], [-5.16, -5.717, -16.411], [-2.56, -5.717, -16.406], [-3.862, -3.38, -16.405], [-10.541, -10.234, -16.38], [-2.501, -1.223, -16.417], [-3.847, -7.96, -16.379], [-6.506, -7.984, -16.3], [-7.825, -1.195, -16.289], [-9.204, -7.978, -16.28], [-6.555, -3.337, -16.22], [-6.383, -4.603, -14.182], [-11.888, -11.013, -14.112], [-3.983, -5.572, -14.031], [-4.288, -0.181, -14.055], [-6.19, -10.028, -14.031], [-8.559, -6.166, -14.003], [-1.958, -4.162, -13.995], [-9.816, -9.509, -13.976], [-6.017, -2.934, -12.173], [-7.935, -1.356, -12.222], [-6.014, -8.518, -12.083], [-1.945, -2.751, -12.046], [-4.059, -7.028, -12.043], [-4.045, -1.491, -12.013], [-10.087, -8.403, -11.851], [-8.02, -7.156, -11.851], [-6.007, -9.962, -10.083], [-6.046, -4.209, -10.064], [-1.999, -4.207, -10.047], [-8.016, -0.055, -10.088], [-10.063, -9.95, -9.983], [-4.037, -5.615, -10.04], [-4.032, -0.018, -10.039], [-8.029, -5.626, -9.969], [-6.012, -8.523, -8.059], [-6.025, -2.818, -8.033], [-2.012, -2.831, -8.024], [-10.045, -8.49, -8.015], [-4.022, -7.069, -8.046], [-8.036, -1.425, -8.041], [-4.015, -1.416, -8.019], [-8.022, -7.097, -8.011], [-8.029, -5.667, -6.022], [-10.037, -9.911, -6.022], [-4.015, -5.667, -6.022], [-6.022, -9.911, -6.022], [-4.015, 0.0, -6.022], [-6.022, -4.245, -6.022], [0.0, 0.0, -6.022], [-2.007, -4.245, -6.022], [-10.037, -8.5, -4.015], [-6.022, -8.5, -4.015], [-6.022, -2.833, -4.015], [-2.007, -2.833, -4.015], [-8.029, -7.089, -4.015], [-4.015, -7.089, -4.015], [-4.015, -1.422, -4.015], [-8.029, -1.422, -4.015], [-8.029, -5.667, -2.007], [-10.037, -9.911, -2.007], [-4.015, -5.667, -2.007], [-6.022, -9.911, -2.007], [-4.015, 0.0, -2.007], [-6.022, -4.245, -2.007], [0.0, 0.0, -2.007], [-2.007, -4.245, -2.007], [-10.037, -8.5, 0.0], [-6.022, -8.5, 0.0], [-6.022, -2.833, 0.0], [-2.007, -2.833, 0.0], [-8.029, -7.089, 0.0], [-4.015, -7.089, 0.0], [-4.015, -1.422, 0.0], [-8.029, -1.422, 0.0], [-8.029, -5.667, 2.007], [-10.037, -9.911, 2.007], [-4.015, -5.667, 2.007], [-6.022, -9.911, 2.007], [-4.015, 0.0, 2.007], [-6.022, -4.245, 2.007], [0.0, 0.0, 2.007], [-2.007, -4.245, 2.007], [-10.037, -8.5, 4.015], [-6.022, -8.5, 4.015], [-6.022, -2.833, 4.015], [-2.007, -2.833, 4.015], [-8.029, -7.089, 4.015], [-4.015, -7.089, 4.015], [-4.015, -1.422, 4.015], [-8.029, -1.422, 4.015], [-8.029, -5.667, 6.022], [-10.037, -9.911, 6.022], [-4.015, -5.667, 6.022], [-6.022, -9.911, 6.022], [-4.015, 0.0, 6.022], [-6.022, -4.245, 6.022], [0.0, 0.0, 6.022], [-2.007, -4.245, 6.022], [-8.026, -7.097, 8.012], [-4.02, -1.417, 8.02], [-8.041, -1.426, 8.04], [-4.026, -7.069, 8.046], [-10.05, -8.491, 8.015], [-2.017, -2.831, 8.023], [-6.029, -2.819, 8.033], [-6.017, -8.524, 8.06], [-8.038, -5.626, 9.97], [-4.04, -0.02, 10.04], [-4.046, -5.614, 10.039], [-10.071, -9.953, 9.982], [-8.025, -0.058, 10.089], [-2.008, -4.207, 10.047], [-6.055, -4.208, 10.066], [-6.015, -9.964, 10.083], [-8.032, -7.157, 11.85], [-10.098, -8.406, 11.849], [-4.056, -1.492, 12.016], [-4.069, -7.029, 12.04], [-1.957, -2.754, 12.048], [-6.025, -8.517, 12.08], [-7.948, -1.359, 12.224], [-6.029, -2.935, 12.178], [-9.843, -9.513, 13.974], [-1.979, -4.17, 13.993], [-8.579, -6.173, 14.004], [-6.212, -10.017, 14.034], [-4.307, -0.173, 14.052], [-4.004, -5.58, 14.03], [-11.916, -11.009, 14.108], [-6.404, -4.609, 14.183], [-6.572, -3.35, 16.223], [-9.231, -7.993, 16.281], [-7.846, -1.206, 16.289], [-6.526, -8.002, 16.288], [-3.87, -7.975, 16.38], [-2.521, -1.236, 16.417], [-10.565, -10.252, 16.382], [-3.882, -3.393, 16.404], [-2.583, -5.733, 16.405], [-5.184, -5.732, 16.41], [-5.135, -1.145, 16.454], [-9.301, -3.484, 16.464], [-5.18, -10.264, 16.462], [-7.916, -5.742, 16.433], [-7.825, -10.276, 16.459], [-7.207, -4.57, 18.59], [-7.202, -0.072, 18.618], [-3.176, -6.88, 18.63], [-7.215, -9.1, 18.623], [-4.555, -4.608, 18.589], [-9.866, -9.101, 18.59], [-5.853, -6.847, 18.588], [-5.85, -2.321, 18.606], [-3.198, -2.317, 18.667], [-8.559, -2.328, 18.6], [-4.534, -9.138, 18.61], [-1.834, -0.044, 18.611], [-8.561, -6.882, 18.595], [-1.865, -4.569, 18.616], [-4.541, -0.079, 18.627], [-3.857, -3.447, 20.865], [-7.87, -5.708, 20.853], [-7.865, -10.238, 20.866], [-3.855, -7.979, 20.871], [-7.863, -1.177, 20.863], [-5.206, -5.726, 20.862], [-9.213, -7.99, 20.866], [-5.203, -1.185, 20.879], [-5.199, -10.254, 20.877], [-9.214, -3.461, 20.875], [-2.532, -1.202, 20.875], [-6.559, -3.473, 20.859], [-6.551, -8.004, 20.871], [-2.538, -5.738, 20.869], [-10.563, -10.271, 20.864], [-5.86, -2.306, 23.122], [-1.844, -4.577, 23.129], [-9.876, -9.106, 23.135], [-5.869, -6.847, 23.121], [-1.847, -0.045, 23.123], [-7.212, -4.587, 23.108], [-3.194, -6.861, 23.112], [-7.209, -0.053, 23.127], [-7.212, -9.125, 23.124], [-3.191, -2.322, 23.117], [-4.543, -0.068, 23.119], [-8.557, -2.339, 23.13], [-8.568, -6.873, 23.126], [-4.544, -4.603, 23.113], [-4.545, -9.138, 23.124]]}}, {"contact_face": "(110)", "contact_strains_percent": [2.7, 0.1], "area_angstrom2": 91.0, "formula": "Al28As56Ga28Mo30Si60", "electron_barrier_eV": 0.9, "hole_barrier_eV": 0.84, "interface_energy_J_per_m2": 1.8, "rough_electron_barriers_at_the_semiconductors_upper_and_lower_faces_from_the_field_in_its_middle_eV": [1.09, 0.7], "k_mesh": [4, 2, 1], "largest_force_eV_per_angstrom": 0.073, "relaxation_settled": true, "thickest_mixed_layer_angstrom": 0.0, "contact_atoms": 90, "contact_atoms_over_3.6_angstrom_from_the_semiconductors": 60, "structure_from_the_learned_potential": {"lattice_angstrom": [[-8.029, 0.0, 0.0], [-4.015, -11.333, 0.0], [2.057, -2.526, 41.954]], "species": ["Si", "Si", "Si", "Si", "Si", "Si", "Si", "Si", "Si", "Si", "Mo", "Mo", "Mo", "Mo", "Mo", "Si", "Mo", "Si", "Si", "Si", "Mo", "Si", "Si", "Mo", "Mo", "Si", "Si", "Mo", "Si", "Si", "As", "Ga", "Ga", "Ga", "Ga", "As", "As", "As", "As", "Al", "Al", "Al", "As", "As", "As", "Al", "As", "As", "As", "As", "Ga", "Ga", "Ga", "Ga", "Al", "Al", "Al", "Al", "As", "As", "As", "As", "Ga", "As", "Ga", "As", "Ga", "As", "Ga", "As", "Al", "Al", "Al", "Al", "As", "As", "As", "As", "Ga", "As", "Ga", "As", "Ga", "As", "Ga", "As", "Al", "Al", "Al", "Al", "As", "As", "As", "As", "Ga", "As", "Ga", "As", "Ga", "As", "Ga", "As", "Al", "Al", "Al", "Al", "As", "As", "As", "As", "Ga", "As", "Ga", "As", "Ga", "As", "Ga", "As", "As", "As", "As", "As", "Al", "Al", "Al", "Al", "Ga", "Ga", "Ga", "As", "Ga", "As", "As", "As", "As", "As", "As", "Al", "Al", "As", "Al", "Al", "Si", "Si", "Si", "Si", "Si", "Mo", "Si", "Si", "Mo", "Mo", "Si", "Mo", "Mo", "Si", "Si", "Mo", "Mo", "Mo", "Mo", "Si", "Si", "Mo", "Si", "Si", "Si", "Si", "Si", "Si", "Si", "Si", "Mo", "Mo", "Mo", "Mo", "Mo", "Si", "Si", "Si", "Si", "Si", "Si", "Si", "Si", "Si", "Si", "Mo", "Mo", "Mo", "Mo", "Mo", "Si", "Si", "Si", "Si", "Si", "Si", "Si", "Si", "Si", "Si"], "cartesian_positions_angstrom": [[-7.993, -9.398, -18.667], [-10.616, -9.398, -18.66], [-2.571, -4.864, -18.634], [-7.979, -4.858, -18.635], [-2.582, -0.351, -18.612], [-8.018, -0.342, -18.588], [-3.97, -7.129, -18.575], [-3.963, -2.604, -18.559], [-6.6, -7.129, -18.567], [-6.602, -2.598, -18.565], [-5.286, -4.861, -18.623], [-5.274, -0.352, -18.613], [-1.274, -2.596, -18.612], [-9.29, -7.128, -18.621], [-5.312, -9.401, -18.585], [-3.918, -4.863, -16.496], [-9.352, -9.419, -16.472], [-3.873, -9.347, -16.466], [-6.647, -0.346, -16.45], [-3.895, -0.322, -16.449], [-9.288, -4.877, -16.447], [-6.778, -9.362, -16.427], [-6.645, -4.893, -16.437], [-5.236, -7.12, -16.372], [-1.239, -0.301, -16.357], [-8.017, -2.593, -16.366], [-10.586, -7.144, -16.346], [-5.318, -2.615, -16.301], [-8.028, -7.16, -16.28], [-2.553, -2.61, -16.116], [-5.455, -9.314, -14.493], [-4.819, -0.95, -14.163], [-7.943, -0.112, -14.059], [-4.365, -5.786, -14.06], [-8.08, -5.371, -14.064], [-2.288, -4.226, -14.044], [-6.004, -3.942, -13.974], [-9.853, -10.052, -13.981], [-7.991, -7.039, -12.213], [-5.977, -8.444, -12.125], [-9.965, -8.513, -12.091], [-1.967, -2.866, -12.012], [-3.957, -7.107, -12.029], [-8.052, -1.402, -11.966], [-3.97, -1.5, -11.955], [-6.03, -2.789, -11.839], [-6.051, -9.868, -10.113], [-10.036, -9.88, -10.05], [-1.973, -4.292, -10.03], [-6.025, -4.314, -9.97], [-8.018, -5.732, -10.069], [-4.027, 0.034, -10.039], [-3.988, -5.69, -10.015], [-8.054, 0.058, -10.01], [-6.025, -8.502, -8.04], [-1.997, -2.84, -8.032], [-10.035, -8.504, -8.017], [-6.021, -2.829, -8.014], [-4.005, -1.419, -8.049], [-8.031, -7.108, -8.037], [-8.031, -1.408, -8.038], [-4.012, -7.106, -8.019], [-8.029, -5.667, -6.022], [-10.037, -9.911, -6.022], [-4.015, -5.667, -6.022], [-6.022, -9.911, -6.022], [-4.015, 0.0, -6.022], [-6.022, -4.245, -6.022], [0.0, 0.0, -6.022], [-2.007, -4.245, -6.022], [-10.037, -8.5, -4.015], [-6.022, -8.5, -4.015], [-6.022, -2.833, -4.015], [-2.007, -2.833, -4.015], [-8.029, -7.089, -4.015], [-4.015, -7.089, -4.015], [-4.015, -1.422, -4.015], [-8.029, -1.422, -4.015], [-8.029, -5.667, -2.007], [-10.037, -9.911, -2.007], [-4.015, -5.667, -2.007], [-6.022, -9.911, -2.007], [-4.015, 0.0, -2.007], [-6.022, -4.245, -2.007], [0.0, 0.0, -2.007], [-2.007, -4.245, -2.007], [-10.037, -8.5, 0.0], [-6.022, -8.5, 0.0], [-6.022, -2.833, 0.0], [-2.007, -2.833, 0.0], [-8.029, -7.089, 0.0], [-4.015, -7.089, 0.0], [-4.015, -1.422, 0.0], [-8.029, -1.422, 0.0], [-8.029, -5.667, 2.007], [-10.037, -9.911, 2.007], [-4.015, -5.667, 2.007], [-6.022, -9.911, 2.007], [-4.015, 0.0, 2.007], [-6.022, -4.245, 2.007], [0.0, 0.0, 2.007], [-2.007, -4.245, 2.007], [-10.037, -8.5, 4.015], [-6.022, -8.5, 4.015], [-6.022, -2.833, 4.015], [-2.007, -2.833, 4.015], [-8.029, -7.089, 4.015], [-4.015, -7.089, 4.015], [-4.015, -1.422, 4.015], [-8.029, -1.422, 4.015], [-8.029, -5.667, 6.022], [-10.037, -9.911, 6.022], [-4.015, -5.667, 6.022], [-6.022, -9.911, 6.022], [-4.015, 0.0, 6.022], [-6.022, -4.245, 6.022], [0.0, 0.0, 6.022], [-2.007, -4.245, 6.022], [-8.059, -7.122, 7.997], [-4.024, -1.427, 8.032], [-4.007, -7.117, 8.045], [-8.023, -1.384, 8.049], [-6.032, -2.806, 7.998], [-2.009, -2.81, 8.024], [-6.033, -8.506, 8.03], [-10.035, -8.551, 8.077], [-8.085, -5.585, 9.879], [-4.029, -5.672, 10.053], [-7.968, 0.095, 10.037], [-6.042, -4.292, 9.929], [-3.982, -0.08, 10.086], [-6.043, -9.963, 10.022], [-2.056, -4.214, 10.044], [-9.923, -9.882, 10.2], [-4.061, -7.285, 11.89], [-8.034, -1.338, 11.97], [-7.822, -6.734, 12.006], [-2.004, -2.791, 12.044], [-6.442, -3.176, 12.036], [-4.307, -1.728, 12.084], [-6.18, -8.622, 12.058], [-9.858, -8.261, 12.104], [-4.58, -0.504, 14.159], [-1.964, -5.122, 14.297], [-4.538, -5.12, 14.306], [-9.953, -9.732, 14.295], [-4.558, -9.694, 14.349], [-7.246, -5.135, 14.317], [-1.925, -0.546, 14.375], [-8.624, -7.387, 14.397], [-3.244, -7.381, 14.416], [-3.217, -2.87, 14.404], [-8.608, -2.887, 14.409], [-7.206, -9.615, 14.421], [-7.307, -0.625, 14.436], [-5.872, -7.38, 14.46], [-5.883, -2.842, 14.484], [-11.243, -9.655, 16.597], [-3.25, -0.594, 16.602], [-7.252, -7.386, 16.602], [-3.231, -5.121, 16.61], [-8.562, -5.122, 16.54], [-5.932, -5.128, 16.556], [-7.248, -2.871, 16.614], [-5.93, -9.66, 16.577], [-8.567, -9.66, 16.562], [-5.914, -0.594, 16.582], [-0.544, -0.591, 16.587], [-1.924, -2.852, 16.604], [-4.53, -7.395, 16.612], [-9.938, -7.388, 16.619], [-4.534, -2.859, 16.618], [-7.25, -0.595, 18.846], [-7.246, -9.66, 18.849], [-3.23, -7.395, 18.853], [-7.248, -5.126, 18.845], [-3.234, -2.859, 18.858], [-4.551, -0.59, 18.838], [-4.543, -9.661, 18.844], [-8.557, -7.394, 18.846], [-4.547, -5.126, 18.849], [-8.564, -2.861, 18.853], [-1.924, -0.589, 18.827], [-9.943, -9.66, 18.844], [-5.934, -7.392, 18.839], [-1.916, -5.125, 18.845], [-5.936, -2.861, 18.85], [-7.248, -2.855, 21.101], [-3.237, -0.598, 21.086], [-11.259, -9.661, 21.101], [-7.244, -7.395, 21.088], [-3.23, -5.126, 21.106], [-4.551, -2.867, 21.095], [-0.527, -0.591, 21.084], [-8.561, -9.658, 21.094], [-4.541, -7.39, 21.087], [-8.561, -5.129, 21.095], [-1.918, -2.864, 21.094], [-5.94, -0.59, 21.087], [-5.925, -9.658, 21.091], [-9.948, -7.391, 21.092], [-5.938, -5.126, 21.106]]}, "structure_relaxed_in_r2scan": {"lattice_angstrom": [[-8.029, 0.0, 0.0], [-4.015, -11.333, 0.0], [2.082, -2.529, 41.95]], "species": ["Si", "Si", "Si", "Si", "Si", "Si", "Si", "Si", "Si", "Si", "Mo", "Mo", "Mo", "Mo", "Mo", "Si", "Mo", "Si", "Si", "Si", "Mo", "Si", "Si", "Mo", "Mo", "Si", "Si", "Mo", "Si", "Si", "As", "Ga", "Ga", "Ga", "Ga", "As", "As", "As", "As", "Al", "Al", "Al", "As", "As", "As", "Al", "As", "As", "As", "As", "Ga", "Ga", "Ga", "Ga", "Al", "Al", "Al", "Al", "As", "As", "As", "As", "Ga", "As", "Ga", "As", "Ga", "As", "Ga", "As", "Al", "Al", "Al", "Al", "As", "As", "As", "As", "Ga", "As", "Ga", "As", "Ga", "As", "Ga", "As", "Al", "Al", "Al", "Al", "As", "As", "As", "As", "Ga", "As", "Ga", "As", "Ga", "As", "Ga", "As", "Al", "Al", "Al", "Al", "As", "As", "As", "As", "Ga", "As", "Ga", "As", "Ga", "As", "Ga", "As", "As", "As", "As", "As", "Al", "Al", "Al", "Al", "Ga", "Ga", "Ga", "As", "Ga", "As", "As", "As", "As", "As", "As", "Al", "Al", "As", "Al", "Al", "Si", "Si", "Si", "Si", "Si", "Mo", "Si", "Si", "Mo", "Mo", "Si", "Mo", "Mo", "Si", "Si", "Mo", "Mo", "Mo", "Mo", "Si", "Si", "Mo", "Si", "Si", "Si", "Si", "Si", "Si", "Si", "Si", "Mo", "Mo", "Mo", "Mo", "Mo", "Si", "Si", "Si", "Si", "Si", "Si", "Si", "Si", "Si", "Si", "Mo", "Mo", "Mo", "Mo", "Mo", "Si", "Si", "Si", "Si", "Si", "Si", "Si", "Si", "Si", "Si"], "cartesian_positions_angstrom": [[-7.982, -9.408, -18.656], [-10.607, -9.403, -18.643], [-2.562, -4.882, -18.626], [-7.965, -4.879, -18.626], [-2.582, -0.366, -18.606], [-8.001, -0.348, -18.564], [-3.956, -7.131, -18.57], [-3.965, -2.616, -18.542], [-6.594, -7.126, -18.577], [-6.597, -2.594, -18.565], [-5.282, -4.856, -18.622], [-5.274, -0.356, -18.598], [-1.276, -2.621, -18.584], [-9.276, -7.136, -18.625], [-5.296, -9.412, -18.561], [-3.905, -4.866, -16.5], [-9.324, -9.422, -16.482], [-3.84, -9.342, -16.449], [-6.649, -0.337, -16.396], [-3.905, -0.327, -16.443], [-9.27, -4.921, -16.413], [-6.769, -9.342, -16.42], [-6.633, -4.927, -16.409], [-5.228, -7.104, -16.386], [-1.239, -0.33, -16.346], [-8.008, -2.604, -16.373], [-10.578, -7.143, -16.355], [-5.334, -2.596, -16.304], [-8.014, -7.159, -16.326], [-2.567, -2.572, -16.081], [-5.398, -9.343, -14.509], [-4.833, -0.993, -14.13], [-7.973, -0.221, -14.071], [-4.502, -5.769, -14.108], [-8.158, -5.244, -14.039], [-2.417, -4.092, -14.133], [-6.054, -3.892, -13.947], [-9.827, -10.099, -13.994], [-8.012, -7.006, -12.234], [-5.964, -8.406, -12.151], [-9.981, -8.517, -12.13], [-1.954, -2.905, -11.998], [-3.943, -7.056, -12.067], [-8.054, -1.412, -11.937], [-3.954, -1.52, -11.914], [-6.033, -2.785, -11.801], [-6.049, -9.844, -10.126], [-10.04, -9.866, -10.063], [-1.966, -4.308, -10.011], [-6.03, -4.331, -9.953], [-8.02, -5.756, -10.066], [-4.025, 0.051, -10.042], [-3.985, -5.69, -10.023], [-8.058, 0.078, -10.012], [-6.022, -8.502, -8.045], [-1.996, -2.833, -8.034], [-10.036, -8.506, -8.023], [-6.02, -2.823, -8.015], [-4.005, -1.406, -8.048], [-8.03, -7.11, -8.025], [-8.03, -1.395, -8.039], [-4.011, -7.101, -8.02], [-8.029, -5.667, -6.022], [-10.037, -9.911, -6.022], [-4.015, -5.667, -6.022], [-6.022, -9.911, -6.022], [-4.015, 0.0, -6.022], [-6.022, -4.245, -6.022], [0.0, 0.0, -6.022], [-2.007, -4.245, -6.022], [-10.037, -8.5, -4.015], [-6.022, -8.5, -4.015], [-6.022, -2.833, -4.015], [-2.007, -2.833, -4.015], [-8.029, -7.089, -4.015], [-4.015, -7.089, -4.015], [-4.015, -1.422, -4.015], [-8.029, -1.422, -4.015], [-8.029, -5.667, -2.007], [-10.037, -9.911, -2.007], [-4.015, -5.667, -2.007], [-6.022, -9.911, -2.007], [-4.015, 0.0, -2.007], [-6.022, -4.245, -2.007], [0.0, 0.0, -2.007], [-2.007, -4.245, -2.007], [-10.037, -8.5, 0.0], [-6.022, -8.5, 0.0], [-6.022, -2.833, 0.0], [-2.007, -2.833, 0.0], [-8.029, -7.089, 0.0], [-4.015, -7.089, 0.0], [-4.015, -1.422, 0.0], [-8.029, -1.422, 0.0], [-8.029, -5.667, 2.007], [-10.037, -9.911, 2.007], [-4.015, -5.667, 2.007], [-6.022, -9.911, 2.007], [-4.015, 0.0, 2.007], [-6.022, -4.245, 2.007], [0.0, 0.0, 2.007], [-2.007, -4.245, 2.007], [-10.037, -8.5, 4.015], [-6.022, -8.5, 4.015], [-6.022, -2.833, 4.015], [-2.007, -2.833, 4.015], [-8.029, -7.089, 4.015], [-4.015, -7.089, 4.015], [-4.015, -1.422, 4.015], [-8.029, -1.422, 4.015], [-8.029, -5.667, 6.022], [-10.037, -9.911, 6.022], [-4.015, -5.667, 6.022], [-6.022, -9.911, 6.022], [-4.015, 0.0, 6.022], [-6.022, -4.245, 6.022], [0.0, 0.0, 6.022], [-2.007, -4.245, 6.022], [-8.07, -7.094, 8.004], [-4.052, -1.43, 8.012], [-4.029, -7.093, 8.054], [-8.044, -1.38, 8.039], [-6.058, -2.815, 8.016], [-2.036, -2.801, 8.015], [-6.051, -8.496, 8.037], [-10.049, -8.526, 8.071], [-8.144, -5.539, 9.886], [-4.075, -5.672, 10.092], [-7.99, 0.12, 10.01], [-6.079, -4.26, 9.972], [-3.993, -0.109, 10.078], [-6.076, -9.954, 10.015], [-2.121, -4.17, 10.036], [-9.934, -9.881, 10.164], [-4.137, -7.323, 11.891], [-8.098, -1.27, 11.983], [-7.886, -6.724, 12.002], [-2.063, -2.693, 12.006], [-6.593, -3.178, 12.108], [-4.408, -1.691, 12.156], [-6.3, -8.615, 12.058], [-9.93, -8.264, 12.088], [-4.56, -0.455, 14.184], [-1.919, -5.14, 14.34], [-4.498, -5.142, 14.303], [-9.917, -9.722, 14.256], [-4.518, -9.698, 14.366], [-7.227, -5.128, 14.334], [-1.891, -0.553, 14.338], [-8.564, -7.417, 14.368], [-3.193, -7.399, 14.423], [-3.191, -2.921, 14.38], [-8.59, -2.901, 14.366], [-7.163, -9.626, 14.438], [-7.273, -0.626, 14.459], [-5.83, -7.384, 14.429], [-5.872, -2.867, 14.491], [-11.197, -9.66, 16.607], [-3.214, -0.622, 16.604], [-7.204, -7.389, 16.632], [-3.195, -5.147, 16.624], [-8.522, -5.134, 16.546], [-5.9, -5.14, 16.547], [-7.222, -2.886, 16.632], [-5.888, -9.673, 16.568], [-8.525, -9.664, 16.564], [-5.884, -0.617, 16.567], [-0.514, -0.602, 16.572], [-1.886, -2.876, 16.578], [-4.498, -7.413, 16.597], [-9.888, -7.4, 16.609], [-4.502, -2.879, 16.605], [-7.217, -0.604, 18.857], [-7.21, -9.674, 18.853], [-3.195, -7.408, 18.864], [-7.213, -5.133, 18.87], [-3.198, -2.871, 18.861], [-4.519, -0.602, 18.828], [-4.511, -9.67, 18.833], [-8.527, -7.401, 18.845], [-4.519, -5.137, 18.851], [-8.534, -2.874, 18.855], [-1.884, -0.607, 18.822], [-9.906, -9.674, 18.836], [-5.895, -7.399, 18.838], [-1.878, -5.139, 18.843], [-5.9, -2.874, 18.84], [-7.213, -2.865, 21.119], [-3.205, -0.608, 21.09], [-11.224, -9.677, 21.109], [-7.211, -7.407, 21.096], [-3.202, -5.132, 21.108], [-4.524, -2.876, 21.088], [-0.498, -0.602, 21.082], [-8.532, -9.671, 21.088], [-4.512, -7.4, 21.082], [-8.533, -5.138, 21.094], [-1.888, -2.878, 21.1], [-5.904, -0.603, 21.087], [-5.888, -9.672, 21.083], [-9.912, -7.4, 21.094], [-5.902, -5.14, 21.116]]}}, {"contact_face": "(001)", "contact_strains_percent": [4.2, -3.2], "area_angstrom2": 113.8, "formula": "Al35As75Ga40Mo44Si68", "electron_barrier_eV": 0.81, "hole_barrier_eV": 0.93, "interface_energy_J_per_m2": 1.89, "k_mesh": [4, 2, 1], "largest_force_eV_per_angstrom": 0.065, "relaxation_settled": true, "thickest_mixed_layer_angstrom": 0.0, "contact_atoms": 112, "contact_atoms_over_3.6_angstrom_from_the_semiconductors": 68, "structure_from_the_learned_potential": {"lattice_angstrom": [[-8.029, 5.667, 0.0], [-4.015, -11.333, 0.0], [2.547, -0.771, 43.367]], "species": ["Si", "Si", "Si", "Si", "Si", "Si", "Si", "Si", "Si", "Si", "Si", "Si", "Si", "Si", "Si", "Si", "Si", "Si", "Si", "Si", "Si", "Si", "Mo", "Mo", "Mo", "Mo", "Mo", "Mo", "Mo", "Mo", "Mo", "Mo", "Mo", "Si", "As", "As", "Ga", "Ga", "As", "Ga", "As", "Ga", "Ga", "As", "Al", "Al", "Al", "Al", "Al", "As", "As", "As", "As", "As", "As", "As", "Ga", "As", "As", "As", "Ga", "Ga", "Ga", "Ga", "Al", "Al", "Al", "Al", "Al", "As", "As", "As", "As", "As", "Ga", "As", "Ga", "As", "Ga", "As", "Ga", "As", "Ga", "As", "Al", "Al", "Al", "Al", "Al", "As", "As", "As", "As", "As", "Ga", "As", "Ga", "As", "Ga", "As", "Ga", "As", "Ga", "As", "Al", "Al", "Al", "Al", "Al", "As", "As", "As", "As", "As", "Ga", "As", "Ga", "As", "Ga", "As", "Ga", "As", "Ga", "As", "Al", "Al", "Al", "Al", "Al", "As", "As", "As", "As", "As", "Ga", "As", "Ga", "As", "Ga", "As", "Ga", "As", "Ga", "As", "As", "As", "As", "As", "As", "Al", "Al", "Al", "Al", "Al", "Ga", "Ga", "Ga", "Ga", "As", "As", "As", "Ga", "As", "As", "As", "As", "As", "As", "As", "Al", "Al", "Al", "Al", "Al", "As", "Ga", "Ga", "As", "Ga", "As", "Ga", "Ga", "As", "As", "Si", "Mo", "Mo", "Mo", "Mo", "Mo", "Mo", "Mo", "Mo", "Mo", "Mo", "Mo", "Si", "Si", "Si", "Si", "Si", "Si", "Si", "Si", "Si", "Si", "Si", "Si", "Si", "Si", "Si", "Si", "Si", "Si", "Si", "Si", "Si", "Si", "Mo", "Mo", "Mo", "Mo", "Mo", "Mo", "Mo", "Mo", "Mo", "Mo", "Mo", "Si", "Si", "Si", "Si", "Si", "Si", "Si", "Si", "Si", "Si", "Si", "Si", "Si", "Si", "Si", "Si", "Si", "Si", "Si", "Si", "Si", "Si", "Mo", "Mo", "Mo", "Mo", "Mo", "Mo", "Mo", "Mo", "Mo", "Mo", "Mo"], "cartesian_positions_angstrom": [[-5.018, 3.484, -18.434], [-4.641, -8.368, -18.435], [-6.464, -5.793, -18.431], [-1.369, -1.656, -18.429], [-3.915, -3.729, -18.429], [-10.119, -0.637, -18.429], [-8.284, -3.212, -18.429], [-3.189, 0.902, -18.425], [-5.746, -1.141, -18.424], [-10.842, -5.28, -18.426], [-7.572, 1.422, -18.425], [-10.465, -2.95, -17.149], [-6.088, -3.444, -17.138], [-1.736, -3.986, -17.132], [-6.833, -8.113, -17.13], [-5.396, 1.162, -17.112], [-0.991, 0.651, -17.115], [-7.216, 3.73, -17.091], [-3.57, -1.415, -17.09], [-4.273, -6.036, -17.088], [-7.939, -0.892, -17.083], [-8.641, -5.515, -17.083], [-5.003, 3.423, -15.901], [-1.388, -1.671, -15.901], [-4.617, -8.413, -15.887], [-5.757, -1.144, -15.886], [-6.451, -5.778, -15.884], [-10.844, -5.21, -15.876], [-10.124, -0.639, -15.879], [-8.274, -3.241, -15.874], [-3.919, -3.738, -15.869], [-3.199, 0.942, -15.863], [-7.594, 1.433, -15.859], [-6.793, -8.074, -14.586], [-10.418, -2.974, -14.427], [-1.021, 0.609, -14.401], [-7.216, 3.897, -14.399], [-3.574, -1.349, -14.402], [-6.097, -3.521, -14.373], [-7.938, -0.866, -14.381], [-1.752, -3.981, -14.346], [-4.285, -6.09, -14.358], [-8.634, -5.748, -14.328], [-5.438, 1.303, -14.284], [-6.161, -8.228, -12.146], [-5.834, 2.645, -11.992], [-1.915, -3.042, -11.99], [-10.149, -2.589, -11.974], [-6.026, -2.829, -11.962], [-8.2, -6.859, -12.0], [-7.897, 3.934, -11.979], [-4.132, -6.876, -11.972], [-8.013, -1.403, -11.959], [-3.898, -1.622, -11.96], [-2.0, 1.451, -10.237], [-10.102, -4.171, -10.091], [-8.014, 5.662, -10.159], [-5.918, 1.308, -9.981], [-6.074, -4.227, -9.978], [-1.979, -4.324, -9.95], [-3.907, -0.065, -10.047], [-7.983, -0.011, -9.966], [-8.111, -5.595, -9.955], [-4.065, -5.608, -9.927], [-6.035, -8.551, -8.098], [-6.016, 2.829, -8.038], [-10.072, -2.826, -8.025], [-1.966, -2.83, -8.014], [-6.01, -2.808, -7.998], [-8.014, 4.274, -8.084], [-8.032, -7.098, -8.025], [-3.971, -1.441, -8.018], [-4.053, -7.109, -8.004], [-8.035, -1.45, -7.997], [-8.029, -5.667, -6.022], [-6.022, 1.422, -6.022], [-8.029, 0.0, -6.022], [-10.037, -4.245, -6.022], [-4.015, -5.667, -6.022], [-6.022, -9.911, -6.022], [-4.015, 0.0, -6.022], [-6.022, -4.245, -6.022], [0.0, 0.0, -6.022], [-2.007, -4.245, -6.022], [-6.022, 2.833, -4.015], [-10.037, -2.833, -4.015], [-6.022, -8.5, -4.015], [-6.022, -2.833, -4.015], [-2.007, -2.833, -4.015], [-8.029, -7.089, -4.015], [-8.029, -1.422, -4.015], [-4.015, -7.089, -4.015], [-4.015, -1.422, -4.015], [-8.029, 4.245, -4.015], [-8.029, -5.667, -2.007], [-6.022, 1.422, -2.007], [-8.029, 0.0, -2.007], [-10.037, -4.245, -2.007], [-4.015, -5.667, -2.007], [-6.022, -9.911, -2.007], [-4.015, 0.0, -2.007], [-6.022, -4.245, -2.007], [0.0, 0.0, -2.007], [-2.007, -4.245, -2.007], [-6.022, 2.833, 0.0], [-10.037, -2.833, 0.0], [-6.022, -8.5, 0.0], [-6.022, -2.833, 0.0], [-2.007, -2.833, 0.0], [-8.029, -7.089, 0.0], [-8.029, -1.422, 0.0], [-4.015, -7.089, 0.0], [-4.015, -1.422, 0.0], [-8.029, 4.245, 0.0], [-8.029, -5.667, 2.007], [-6.022, 1.422, 2.007], [-8.029, 0.0, 2.007], [-10.037, -4.245, 2.007], [-4.015, -5.667, 2.007], [-6.022, -9.911, 2.007], [-4.015, 0.0, 2.007], [-6.022, -4.245, 2.007], [0.0, 0.0, 2.007], [-2.007, -4.245, 2.007], [-6.022, 2.833, 4.015], [-10.037, -2.833, 4.015], [-6.022, -8.5, 4.015], [-6.022, -2.833, 4.015], [-2.007, -2.833, 4.015], [-8.029, -7.089, 4.015], [-8.029, -1.422, 4.015], [-4.015, -7.089, 4.015], [-4.015, -1.422, 4.015], [-8.029, 4.245, 4.015], [-8.029, -5.667, 6.022], [-6.022, 1.422, 6.022], [-8.029, 0.0, 6.022], [-10.037, -4.245, 6.022], [-4.015, -5.667, 6.022], [-6.022, -9.911, 6.022], [-4.015, 0.0, 6.022], [-6.022, -4.245, 6.022], [0.0, 0.0, 6.022], [-2.007, -4.245, 6.022], [-4.025, -7.117, 7.998], [-8.073, -7.108, 8.005], [-7.99, -1.441, 8.019], [-8.037, 4.236, 8.027], [-4.004, -1.393, 8.084], [-10.03, -2.808, 7.998], [-5.985, -2.83, 8.014], [-6.062, -8.491, 8.024], [-2.005, -2.838, 8.038], [-6.04, 2.784, 8.096], [-8.089, -5.607, 9.929], [-0.093, 0.076, 9.955], [-3.978, -5.679, 9.968], [-7.93, -0.066, 10.048], [-6.003, -4.326, 9.949], [-10.098, -4.228, 9.978], [-1.912, -4.36, 9.982], [-4.008, -0.006, 10.159], [-2.083, 1.498, 10.09], [-6.024, 1.452, 10.235], [-7.922, -1.625, 11.962], [-4.006, -7.071, 11.966], [-8.156, -6.875, 11.977], [-3.894, -1.735, 11.979], [-8.219, 4.476, 11.999], [-10.05, -2.83, 11.96], [-6.144, -8.253, 11.973], [-5.939, -3.044, 11.989], [-1.833, -3.026, 11.993], [-6.177, 3.111, 12.142], [-9.459, 1.295, 14.285], [-0.611, -0.091, 14.322], [-8.31, -6.096, 14.355], [-5.775, -3.986, 14.343], [-3.931, -6.535, 14.378], [-10.119, -3.525, 14.37], [-7.597, -1.352, 14.396], [-3.211, -1.767, 14.394], [-5.046, 0.608, 14.395], [-6.41, -8.648, 14.425], [-6.793, 3.249, 14.585], [-3.587, -4.231, 15.858], [-7.219, 0.942, 15.866], [-7.941, -3.736, 15.867], [-4.266, -8.907, 15.872], [-6.117, -6.305, 15.876], [-2.819, 0.458, 15.876], [-10.473, -5.778, 15.881], [-9.779, -1.142, 15.882], [-4.623, 2.919, 15.886], [-0.995, -2.244, 15.898], [-5.409, -1.67, 15.899], [-0.618, 0.15, 17.081], [-3.931, -6.558, 17.081], [-8.295, -6.036, 17.087], [-7.591, -1.413, 17.089], [-3.207, -1.935, 17.09], [-5.012, 0.651, 17.115], [-9.416, 1.163, 17.112], [-6.841, 3.222, 17.13], [-5.757, -3.984, 17.131], [-10.11, -3.442, 17.136], [-6.457, -8.616, 17.15], [-9.769, -1.14, 18.422], [-3.566, -4.244, 18.422], [-2.82, 0.387, 18.424], [-7.211, 0.903, 18.424], [-4.278, -8.88, 18.427], [-7.938, -3.729, 18.426], [-6.113, -6.303, 18.426], [-5.391, -1.655, 18.427], [-10.487, -5.793, 18.43], [-4.65, 2.966, 18.435], [-1.012, -2.181, 18.433], [-6.844, 3.225, 19.744], [-9.402, 1.167, 19.745], [-7.578, -1.407, 19.735], [-10.127, -3.468, 19.75], [-0.636, 0.135, 19.739], [-3.199, -1.923, 19.738], [-3.926, -6.561, 19.737], [-6.476, -8.622, 19.75], [-5.018, 0.653, 19.745], [-5.752, -3.985, 19.749], [-8.302, -6.048, 19.739], [-7.208, 0.911, 21.018], [-9.764, -1.151, 21.02], [-7.937, -3.726, 21.02], [-10.491, -5.787, 21.02], [-1.007, -2.181, 21.02], [-3.559, -4.24, 21.018], [-4.288, -8.879, 21.022], [-2.827, 0.396, 21.019], [-5.386, -1.666, 21.02], [-6.112, -6.303, 21.022], [-4.654, 2.97, 21.025], [-6.848, 3.227, 22.349], [-9.399, 1.168, 22.343], [-7.574, -1.407, 22.344], [-10.128, -3.47, 22.346], [-0.639, 0.136, 22.345], [-3.197, -1.923, 22.345], [-3.923, -6.559, 22.345], [-6.481, -8.622, 22.35], [-5.02, 0.653, 22.346], [-5.748, -3.985, 22.345], [-8.301, -6.045, 22.347], [-10.493, -5.787, 23.621], [-1.01, -2.179, 23.63], [-7.212, 0.91, 23.615], [-9.763, -1.153, 23.626], [-4.289, -8.882, 23.623], [-2.833, 0.394, 23.62], [-3.558, -4.24, 23.614], [-6.111, -6.304, 23.627], [-4.66, 2.971, 23.628], [-5.387, -1.665, 23.628], [-7.936, -3.727, 23.617]]}, "structure_relaxed_in_r2scan": {"lattice_angstrom": [[-8.029, 5.667, 0.0], [-4.015, -11.333, 0.0], [2.555, -0.76, 43.371]], "species": ["Si", "Si", "Si", "Si", "Si", "Si", "Si", "Si", "Si", "Si", "Si", "Si", "Si", "Si", "Si", "Si", "Si", "Si", "Si", "Si", "Si", "Si", "Mo", "Mo", "Mo", "Mo", "Mo", "Mo", "Mo", "Mo", "Mo", "Mo", "Mo", "Si", "As", "As", "Ga", "Ga", "As", "Ga", "As", "Ga", "Ga", "As", "Al", "Al", "Al", "Al", "Al", "As", "As", "As", "As", "As", "As", "As", "Ga", "As", "As", "As", "Ga", "Ga", "Ga", "Ga", "Al", "Al", "Al", "Al", "Al", "As", "As", "As", "As", "As", "Ga", "As", "Ga", "As", "Ga", "As", "Ga", "As", "Ga", "As", "Al", "Al", "Al", "Al", "Al", "As", "As", "As", "As", "As", "Ga", "As", "Ga", "As", "Ga", "As", "Ga", "As", "Ga", "As", "Al", "Al", "Al", "Al", "Al", "As", "As", "As", "As", "As", "Ga", "As", "Ga", "As", "Ga", "As", "Ga", "As", "Ga", "As", "Al", "Al", "Al", "Al", "Al", "As", "As", "As", "As", "As", "Ga", "As", "Ga", "As", "Ga", "As", "Ga", "As", "Ga", "As", "As", "As", "As", "As", "As", "Al", "Al", "Al", "Al", "Al", "Ga", "Ga", "Ga", "Ga", "As", "As", "As", "Ga", "As", "As", "As", "As", "As", "As", "As", "Al", "Al", "Al", "Al", "Al", "As", "Ga", "Ga", "As", "Ga", "As", "Ga", "Ga", "As", "As", "Si", "Mo", "Mo", "Mo", "Mo", "Mo", "Mo", "Mo", "Mo", "Mo", "Mo", "Mo", "Si", "Si", "Si", "Si", "Si", "Si", "Si", "Si", "Si", "Si", "Si", "Si", "Si", "Si", "Si", "Si", "Si", "Si", "Si", "Si", "Si", "Si", "Mo", "Mo", "Mo", "Mo", "Mo", "Mo", "Mo", "Mo", "Mo", "Mo", "Mo", "Si", "Si", "Si", "Si", "Si", "Si", "Si", "Si", "Si", "Si", "Si", "Si", "Si", "Si", "Si", "Si", "Si", "Si", "Si", "Si", "Si", "Si", "Mo", "Mo", "Mo", "Mo", "Mo", "Mo", "Mo", "Mo", "Mo", "Mo", "Mo"], "cartesian_positions_angstrom": [[-5.02, 3.451, -18.429], [-4.649, -8.399, -18.423], [-6.484, -5.83, -18.431], [-1.369, -1.677, -18.419], [-3.916, -3.758, -18.433], [-10.132, -0.666, -18.432], [-8.291, -3.249, -18.433], [-3.193, 0.887, -18.414], [-5.749, -1.172, -18.43], [-10.859, -5.299, -18.42], [-7.57, 1.395, -18.426], [-10.461, -2.965, -17.148], [-6.076, -3.452, -17.15], [-1.734, -4.028, -17.127], [-6.843, -8.12, -17.114], [-5.401, 1.108, -17.098], [-1.009, 0.609, -17.083], [-7.204, 3.706, -17.092], [-3.564, -1.455, -17.093], [-4.295, -6.042, -17.092], [-7.958, -0.928, -17.093], [-8.676, -5.544, -17.086], [-5.021, 3.386, -15.882], [-1.363, -1.735, -15.871], [-4.619, -8.429, -15.877], [-5.769, -1.223, -15.9], [-6.483, -5.74, -15.866], [-10.846, -5.177, -15.839], [-10.157, -0.651, -15.859], [-8.273, -3.278, -15.874], [-3.903, -3.761, -15.856], [-3.212, 0.915, -15.837], [-7.586, 1.39, -15.839], [-6.792, -8.118, -14.59], [-10.371, -2.992, -14.422], [-1.06, 0.643, -14.334], [-7.166, 3.968, -14.36], [-3.573, -1.318, -14.412], [-6.07, -3.527, -14.373], [-7.955, -0.829, -14.371], [-1.756, -4.034, -14.311], [-4.348, -6.062, -14.331], [-8.675, -5.867, -14.234], [-5.487, 1.462, -14.188], [-6.139, -8.275, -12.161], [-5.823, 2.695, -11.973], [-1.912, -3.062, -11.998], [-10.147, -2.594, -11.986], [-6.009, -2.836, -11.982], [-8.156, -6.849, -11.944], [-7.916, 3.97, -11.99], [-4.127, -6.861, -11.989], [-8.003, -1.402, -11.989], [-3.89, -1.606, -11.999], [-2.001, 1.464, -10.212], [-10.108, -4.159, -10.083], [-8.022, 5.67, -10.154], [-5.927, 1.32, -9.981], [-6.061, -4.206, -9.972], [-1.983, -4.323, -9.943], [-3.913, -0.05, -10.061], [-7.982, 0.001, -9.981], [-8.099, -5.549, -9.937], [-4.069, -5.599, -9.931], [-6.036, -8.535, -8.089], [-6.013, 2.834, -8.038], [-10.071, -2.816, -8.026], [-1.965, -2.823, -8.013], [-6.004, -2.794, -7.995], [-8.012, 4.282, -8.079], [-8.032, -7.081, -8.024], [-3.968, -1.426, -8.024], [-4.052, -7.096, -8.004], [-8.033, -1.439, -8.004], [-8.029, -5.667, -6.022], [-6.022, 1.422, -6.022], [-8.029, 0.0, -6.022], [-10.037, -4.245, -6.022], [-4.015, -5.667, -6.022], [-6.022, -9.911, -6.022], [-4.015, 0.0, -6.022], [-6.022, -4.245, -6.022], [0.0, 0.0, -6.022], [-2.007, -4.245, -6.022], [-6.022, 2.833, -4.015], [-10.037, -2.833, -4.015], [-6.022, -8.5, -4.015], [-6.022, -2.833, -4.015], [-2.007, -2.833, -4.015], [-8.029, -7.089, -4.015], [-8.029, -1.422, -4.015], [-4.015, -7.089, -4.015], [-4.015, -1.422, -4.015], [-8.029, 4.245, -4.015], [-8.029, -5.667, -2.007], [-6.022, 1.422, -2.007], [-8.029, 0.0, -2.007], [-10.037, -4.245, -2.007], [-4.015, -5.667, -2.007], [-6.022, -9.911, -2.007], [-4.015, 0.0, -2.007], [-6.022, -4.245, -2.007], [0.0, 0.0, -2.007], [-2.007, -4.245, -2.007], [-6.022, 2.833, 0.0], [-10.037, -2.833, 0.0], [-6.022, -8.5, 0.0], [-6.022, -2.833, 0.0], [-2.007, -2.833, 0.0], [-8.029, -7.089, 0.0], [-8.029, -1.422, 0.0], [-4.015, -7.089, 0.0], [-4.015, -1.422, 0.0], [-8.029, 4.245, 0.0], [-8.029, -5.667, 2.007], [-6.022, 1.422, 2.007], [-8.029, 0.0, 2.007], [-10.037, -4.245, 2.007], [-4.015, -5.667, 2.007], [-6.022, -9.911, 2.007], [-4.015, 0.0, 2.007], [-6.022, -4.245, 2.007], [0.0, 0.0, 2.007], [-2.007, -4.245, 2.007], [-6.022, 2.833, 4.015], [-10.037, -2.833, 4.015], [-6.022, -8.5, 4.015], [-6.022, -2.833, 4.015], [-2.007, -2.833, 4.015], [-8.029, -7.089, 4.015], [-8.029, -1.422, 4.015], [-4.015, -7.089, 4.015], [-4.015, -1.422, 4.015], [-8.029, 4.245, 4.015], [-8.029, -5.667, 6.022], [-6.022, 1.422, 6.022], [-8.029, 0.0, 6.022], [-10.037, -4.245, 6.022], [-4.015, -5.667, 6.022], [-6.022, -9.911, 6.022], [-4.015, 0.0, 6.022], [-6.022, -4.245, 6.022], [0.0, 0.0, 6.022], [-2.007, -4.245, 6.022], [-4.019, -7.105, 8.004], [-8.067, -7.096, 8.004], [-7.984, -1.426, 8.024], [-8.033, 4.253, 8.023], [-3.998, -1.385, 8.078], [-10.02, -2.793, 7.994], [-5.98, -2.822, 8.012], [-6.057, -8.483, 8.026], [-1.999, -2.832, 8.037], [-6.037, 2.798, 8.089], [-8.085, -5.597, 9.929], [-0.07, 0.117, 9.937], [-3.968, -5.664, 9.979], [-7.928, -0.049, 10.06], [-5.999, -4.322, 9.941], [-10.078, -4.205, 9.971], [-1.913, -4.347, 9.979], [-4.007, 0.003, 10.154], [-2.079, 1.508, 10.082], [-6.016, 1.464, 10.21], [-7.906, -1.603, 11.998], [-3.989, -7.066, 11.986], [-8.144, -6.858, 11.986], [-3.902, -1.698, 11.988], [-8.157, 4.482, 11.942], [-10.025, -2.833, 11.979], [-6.134, -8.258, 11.983], [-5.928, -3.061, 11.996], [-1.809, -2.974, 11.972], [-6.138, 3.058, 12.16], [-9.504, 1.463, 14.188], [-0.646, -0.193, 14.23], [-8.365, -6.057, 14.328], [-5.773, -4.031, 14.309], [-3.946, -6.491, 14.368], [-10.087, -3.519, 14.37], [-7.587, -1.312, 14.41], [-3.151, -1.688, 14.357], [-5.076, 0.653, 14.33], [-6.359, -8.651, 14.42], [-6.791, 3.224, 14.588], [-3.573, -4.268, 15.836], [-7.225, 0.925, 15.836], [-7.92, -3.752, 15.852], [-4.26, -8.936, 15.871], [-6.146, -6.31, 15.855], [-2.816, 0.498, 15.838], [-10.498, -5.731, 15.864], [-9.785, -1.209, 15.893], [-4.619, 2.912, 15.874], [-1.006, -2.274, 15.878], [-5.378, -1.724, 15.867], [-0.646, 0.133, 17.084], [-3.946, -6.586, 17.088], [-8.311, -6.032, 17.09], [-7.58, -1.445, 17.088], [-3.188, -1.951, 17.088], [-5.023, 0.618, 17.08], [-9.416, 1.119, 17.096], [-6.842, 3.224, 17.111], [-5.751, -4.02, 17.123], [-10.093, -3.44, 17.145], [-6.447, -8.623, 17.146], [-9.765, -1.162, 18.425], [-3.556, -4.261, 18.421], [-2.829, 0.377, 18.418], [-7.207, 0.897, 18.41], [-4.278, -8.905, 18.43], [-7.933, -3.747, 18.427], [-6.119, -6.322, 18.429], [-5.383, -1.668, 18.415], [-10.499, -5.818, 18.429], [-4.649, 2.944, 18.422], [-1.004, -2.205, 18.426], [-6.838, 3.215, 19.728], [-9.396, 1.148, 19.733], [-7.572, -1.426, 19.709], [-10.128, -3.492, 19.753], [-0.638, 0.111, 19.723], [-3.199, -1.939, 19.71], [-3.926, -6.578, 19.717], [-6.476, -8.632, 19.744], [-5.015, 0.631, 19.731], [-5.747, -4.001, 19.74], [-8.302, -6.066, 19.718], [-7.205, 0.896, 21.008], [-9.763, -1.172, 21.011], [-7.936, -3.745, 21.013], [-10.493, -5.798, 21.018], [-1.004, -2.201, 21.009], [-3.556, -4.263, 21.009], [-4.288, -8.898, 21.018], [-2.826, 0.381, 21.013], [-5.383, -1.684, 21.009], [-6.114, -6.32, 21.016], [-4.654, 2.949, 21.014], [-6.842, 3.21, 22.356], [-9.394, 1.151, 22.349], [-7.573, -1.423, 22.351], [-10.127, -3.492, 22.357], [-0.637, 0.121, 22.359], [-3.193, -1.942, 22.352], [-3.923, -6.572, 22.353], [-6.479, -8.643, 22.361], [-5.016, 0.634, 22.353], [-5.746, -4.0, 22.351], [-8.303, -6.059, 22.358], [-10.492, -5.81, 23.639], [-1.002, -2.197, 23.653], [-7.205, 0.892, 23.623], [-9.76, -1.169, 23.653], [-4.284, -8.891, 23.642], [-2.829, 0.374, 23.632], [-3.558, -4.265, 23.613], [-6.113, -6.326, 23.648], [-4.659, 2.958, 23.656], [-5.384, -1.681, 23.647], [-7.935, -3.737, 23.626]]}}], "notes_on_the_results": {"notes": ["the search could add or remove atoms at the chemical potentials given, as if from a reservoir, and the interface energy includes what that gained; had the two crystals been their only source, with pure elements left over or the alloy's proportions shifted, the same cells would give 2.12 J/m², or less if those elements reacted in turn"]}, "run_times": ["structure search with the learned potential PET-MAD, 6 runs (202 to 262 atoms): 761 to 1,216 s each on 16 vCPUs (AMD EPYC).", "r²SCAN relaxation in our DFT code, 3 runs (202 to 212 atoms): 213 to 358 s each on 16 vCPUs (AMD EPYC, Intel Xeon).", "r²SCAN single point in our DFT code (212 atoms): 483 s on 60 vCPUs (AMD EPYC).", "r²SCAN single point in our DFT code, 3 runs (202 to 262 atoms): 101 to 242 s each on 60 vCPUs (AMD EPYC).", "r²SCAN relaxation in our DFT code (262 atoms): 256 s on 60 vCPUs (AMD EPYC)."]}